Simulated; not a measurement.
{"formula": "Co3FeSe4", "space_group": "Cm", "property": "lattice thermal conductivity", "of": {"temperature_K": 300}, "method": {"name": "harmonic phonons by finite displacements in r²SCAN", "program": "Our DFT code for the forces and phonopy 4.13 for the interpolation, with our own scripts for the force constants and sums", "known_error": "In our tests of r²SCAN, 11 of 136 crystals with a measured structure had an imaginary mode, and in 7 crystals whose lowest mode was at 20i to 73i cm⁻¹, VASP's lay within 9 cm⁻¹ of it."}, "notes": ["The electrons are smeared by 0.15 eV, which weakens any anomaly that comes from the Fermi surface.", "The k-points can move a metal's low modes far: in our tests a denser mesh raised one by half in one metal, and made a large imaginary one real in another.", "Wavevectors q are in the reciprocal axes of the conventional cell.", "The remaining notes are on the crystal's structure and ground state.", "r²SCAN can give a metal moments that are too large, or that the real one lacks, and can choose the wrong order."], "caution": "Some of these results are doubtful; see the notes after them.", "structure": {"cell": {"a": 7.896, "b": 7.897, "c": 5.4, "beta": 91.39}, "sites": [["Co", "2a", 0, 0, 0], ["Co", "4b", 0.2312, 0.2527, 0.4992], ["Fe", "2a", 0.9783, 0, 0.5001], ["Se", "2a", 0.2404, 0, 0.747], ["Se", "2a", 0.7342, 0, 0.7578], ["Se", "4b", 0.4784, 0.2474, 0.2461]], "relaxed_in": "r²SCAN", "starting_structure": "a calculated one from the Alexandria database"}, "values": {"conductivity_W_per_m_K": null}, "ground_state": {"method": "r²SCAN", "program": "our DFT code", "energy_above_hull_meV_per_atom": 39, "magnetic_order": "ferrimagnetic", "kind_of_order_is_decided_in_this_method": false}, "notes_on_the_results": {"notes": ["No conductivity was calculated, since the Boltzmann equation needs every phonon to be real.", "There are imaginary modes at 1 of the 6 wavevectors that were calculated. The lowest calculated mode is 11i cm⁻¹ at q = (1, 0, 1/2). It has 51% of its kinetic energy on Co and 47% on Se. Co moves furthest. So in r²SCAN the crystal would distort at 0 K, but that functional can invent such a mode in a magnetic metal. In our test it gave a stable ferromagnet (hcp Co) a mode of about 250i cm⁻¹ in two codes, where PBEsol has a real one at 266 cm⁻¹.", "The remaining notes are on the crystal's structure and ground state.", "The crystal's relaxation began in space group P-43m with 8 atoms in the primitive cell, and didn't keep that symmetry.", "The magnetic order is undecided, since the lowest states are too close to rank with confidence.", "The ground state's bands, in r²SCAN, touch or overlap only slightly, and that functional can close a real gap."]}, "run_times": {"this_property": ["Our DFT code, r²SCAN single point, 175 runs (spin-polarised): from 53 s (8 atoms, 640 k-points) to 8.1 min (16 atoms, 320 k-points) on 16 vCPUs, summing to 9.8 h.", "phonopy, phonon spectrum and thermal properties from given force constants (8 atoms): 2 s on 4 vCPUs (AMD EPYC).", "phonopy, phonon density of states from given force constants (8 atoms): 2 s on 4 vCPUs (AMD EPYC).", "Together these used 157 vCPU-hours."]}}